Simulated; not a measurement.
{"formula": "Li3V2(PO4)3", "space_group": "P2_1/c", "property": "a calculation that gave no result", "of": {"calculation": "magnetocrystalline anisotropy", "settings": {"functional": "r2SCAN", "self-consistent": false}}, "method": {"name": "magnetocrystalline anisotropy, for the crystal as relaxed in r²SCAN+U (U = 1 eV on V)", "program": "dft"}, "notes": ["The remaining notes are on the crystal's structure and ground state.", "In our tests on oxides, the gap in r²SCAN with a U missed measured ones by 0.5 eV on average, and was about as often too wide as too narrow.", "r²SCAN+U can choose the wrong magnetic order, or give one to a crystal that really has none."], "caution": "The crystal's structure or ground state is in some doubt; see the notes after the results.", "structure": {"cell": {"a": 8.593, "b": 8.626, "c": 14.721, "beta": 124.97}, "sites": [["Li", "4e", 0.0315, 0.2241, 0.3236], ["Li", "4e", 0.31, 0.1956, 0.2388], ["Li", "4e", 0.3812, 0.5835, 0.3034], ["V", "4e", 0.1362, 0.5409, 0.3885], ["V", "4e", 0.3654, 0.5312, 0.1114], ["P", "4e", 0.0445, 0.101, 0.6488], ["P", "4e", 0.25, 0.6153, 0.6468], ["P", "4e", 0.4572, 0.2497, 0.9931], ["O", "4e", 0.032, 0.2376, 0.1893], ["O", "4e", 0.092, 0.5225, 0.2381], ["O", "4e", 0.095, 0.5902, 0.6674], ["O", "4e", 0.1323, 0.5521, 0.9589], ["O", "4e", 0.1701, 0.5929, 0.5255], ["O", "4e", 0.2257, 0.1099, 0.6496], ["O", "4e", 0.2631, 0.1709, 0.9349], ["O", "4e", 0.3222, 0.7164, 0.1825], ["O", "4e", 0.3825, 0.6331, 0.4331], ["O", "4e", 0.4108, 0.0047, 0.2167], ["O", "4e", 0.4724, 0.1276, 0.5726], ["O", "4e", 0.4736, 0.1851, 0.4015]], "relaxed_in": "r²SCAN+U (U = 1 eV on V)", "starting_structure": "a measured one from the Crystallography Open Database"}, "ground_state": {"method": "r²SCAN+U", "program": "dft", "energy_above_hull_meV_per_atom": 5, "magnetic_order": "ferromagnetic", "kind_of_order_is_decided_in_this_method": false}, "notes_on_the_results": {"notes": ["The anisotropy is not settled, since the spins' response to spin–orbit coupling comes out unstable. An unstable response may be the method's fault, or the calculated collinear order may be no minimum.", "The remaining notes are on the crystal's structure and ground state.", "The magnetic order is undecided, since the lowest states are too close to rank with confidence."]}, "run_times": {"this_calculation": ["r²SCAN single point with force-theorem magnetic anisotropy, stopped by an error, 3 runs (80 atoms, 12 k-points, spin-polarised): 4.5 to 12 min each on 16 vCPUs, summing to 22 min."]}}